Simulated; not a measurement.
{"formula": "La5Ni2Pd5", "space_group": "C2/m", "property": "plasma frequency and Fermi velocity", "method": {"name": "r²SCAN", "program": "The DFT code and BoltzTraP2 26.3.1", "known_error": "In our tests on 28 metals, its plasma frequencies missed the measured ones by 13% in the median and were mostly too high, most of all in the magnets Fe and FeSn, at 1.7 and 2.6 times the measured."}, "notes": ["BoltzTraP2 interpolated the bands from 4212 irreducible k-points. The sums over the Fermi surface are at 300 K, without spin–orbit coupling. The plasma frequency is Drude's, unscreened. All electrons are taken to have one mean free path λ, which isn't calculated. Correlations that make electrons heavier are left out."], "values": {"plasma_frequency_eV": 2.83, "rms_fermi_velocity_1e5_m_per_s": 3.21, "resistivity_times_mean_free_path_1e-16_ohm_m2": 21.1, "lowest_plasma_frequency_eV": 2.56, "highest_plasma_frequency_eV": 2.99, "resistivity_times_mean_free_path_along_best_axis_1e-16_ohm_m2": 18.8, "resistivity_times_mean_free_path_along_worst_axis_1e-16_ohm_m2": 26.1}, "structure": {"cell": {"a": 15.504, "b": 4.047, "c": 11.467, "beta": 130}, "sites": [["La", "2a", 0, 0, 0], ["La", "4i", 0.1051, 0, 0.4137], ["La", "4i", 0.199, 0, 0.8199], ["Ni", "4i", 0.3635, 0, 0.7466], ["Pd", "2d", 0, 0.5, 0.5], ["Pd", "4i", 0.2626, 0, 0.3295], ["Pd", "4i", 0.4268, 0, 0.1392]], "relaxed_in": "r²SCAN", "starting_structure": "a calculated one from the Alexandria database"}, "ground_state": {"method": "r²SCAN", "program": "dft", "energy_above_hull_meV_per_atom": 59, "magnetic_order": "none"}, "notes_on_the_results": {"notes": ["The plasma frequency is 2.99 eV along b, 2.93 at 2° from a and 2.56 at 2° from the normal to the ab plane, with a root mean square of 2.83. On their own k-mesh, these sums have 0.69 states per eV and atom at the Fermi level.", "The resistivity times λ is 18.8 × 10⁻¹⁶ Ω m² at 2° from a, 19.8 along b and 26.1 at 2° from the normal to the ab plane, with a harmonic mean of 21.1."]}, "run_times": {"this_property": ["r²SCAN single point with band energies, 14 runs (12 atoms, 180 k-points): from 19 s (bands at 88 k-points) to 2.4 min (bands at 320 k-points) on 16 vCPUs, summing to 12 min.", "BoltzTraP2, band interpolation and Boltzmann transport, 4 runs (12 atoms, 7 bands): from 3 s (88 irreducible k-points) to 9 s (1,574 irreducible k-points) on 4 vCPUs (AMD EPYC), summing to 18 s.", "BoltzTraP2, band interpolation and Boltzmann transport (12 atoms, 7 bands, 4,212 irreducible k-points): 39 s on 32 vCPUs (Intel Xeon).", "Together these used 3.6 vCPU-hours."]}}